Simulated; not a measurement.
{"formula": "Ni3Rh13", "space_group": "Amm2", "property": "Bader charges", "method": {"name": "r²SCAN, with Bader's analysis of the density", "program": "our DFT code", "known_error": "In our tests on over 100 crystals, our DFT code's and VASP's mean charges of an element differed by 0.01 e in the median, and by about 0.3 e at most, in perchlorates, where our DFT code's match a calculation with all the electrons."}, "notes": ["Sites are numbered by element in the order of the structure's list, and are given only where an element's atoms differ by 0.05 e or more.", "A Bader charge is not an oxidation state: in a salt it's usually smaller, and in an alloy it also counts how the atoms share the space.", "Our own script averages the atoms' charges, and gives any maximum of the density on a bond between two like atoms of a non-metal or metalloid to those atoms.", "Electrons between the atoms, as in an electride, count as an atom's unless the density has a maximum there.", "The remaining notes are on the crystal's structure and ground state.", "r²SCAN can give a metal moments that are too large, or that the real one lacks, and can choose the wrong order."], "values": {"mean_charges_e": {"Ni": 0.24, "Rh": -0.06}, "charges_of_unlike_sites_e": {"Rh1": -0.06, "Rh2": -0.06, "Rh3": -0.02, "Rh4": 0.0, "Rh5": -0.1, "Rh6": -0.05, "Rh7": -0.07}, "mean_basin_volumes_Å3": {"Ni": 10.5, "Rh": 13.9}}, "structure": {"cell": {"a": 7.501, "b": 7.512, "c": 7.536}, "sites": [["Ni", "2a", 0, 0, 0], ["Ni", "4c", 0.2487, 0, 0.2454], ["Rh", "2a", 0, 0, 0.4961], ["Rh", "2b", 0.5, 0, -0.001], ["Rh", "2b", 0.5, 0, 0.4947], ["Rh", "4c", 0.2484, 0, 0.7487], ["Rh", "4d", 0, 0.2465, 0.2468], ["Rh", "4e", 0.5, 0.2481, 0.2474], ["Rh", "8f", 0.2487, 0.249, 0.9973]], "relaxed_in": "r²SCAN", "starting_structure": "a calculated one from the Alexandria database"}, "ground_state": {"method": "r²SCAN", "program": "our DFT code", "energy_above_hull_meV_per_atom": 33, "magnetic_order": "antiferromagnetic"}, "run_times": {"this_property": ["Our DFT code, r²SCAN single point with Bader charges (32 atoms, 200 k-points, spin-polarised): 2.7 min on 16 vCPUs (AMD EPYC)."]}}